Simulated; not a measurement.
{"series": "A free film of a compound in the phase polar orthorhombic (Pca2₁) with (001) faces, 12 layers of cations thick, at its crystal's own lattice, with 1 × (F⁻ added on the polarisation's positive face and O replaced by F on its negative one) in the cell", "what_changes": "the compound", "about": "These values are gathered from the members' own records, and the series may have further members that aren't given here. A pair of members is compared in the methods that have both. The methods disagree on it if two put it in opposite orders, each by more than any stated margin, and it's otherwise too close to tell if one is within that margin. Signs are counted likewise. A percentage is null where the mean size is within the margin. Agreement between methods doesn't show that they're right.", "quantities": [{"quantity": "the mean surface energy of its two faces, against free HF and H2O at 0 K, in J/m²", "methods_and_checks": ["Single points, in VASP unless another code is named, on r²SCAN+rVV10 structures that the learned potential PET-MAD searched, at 0 K with static nuclei. One-shot HSE06 is HSE06's energy and levels on r²SCAN+rVV10's orbitals, without self-consistency. It hasn't been checked against measurements. A search with twice the effort, from another seed, found a lower form, by over 0.02 J/m², in 3 of 34 films with an ending or moved ions that keep their phase. The largest gain was 0.09 J/m², or 8% of their mean surface energy. The records give the forms so found, but a film with no such start may have missed as much."], "members": [{"member": "HfO2", "r²SCAN+rVV10": 1.384, "r²SCAN": 1.164, "PBEsol": 1.118, "LDA": 1.254, "one-shot HSE06": 1.095}, {"member": "ZrO2", "r²SCAN+rVV10": 1.2, "r²SCAN": 0.998, "PBEsol": 0.971, "LDA": 1.113, "one-shot HSE06": 0.961}, {"member": "Hf0.5Zr0.5O2", "note": "The bare film that its change counts from is only metastable, 0.99 J/m² over one that has left the phase, in r²SCAN+rVV10.", "r²SCAN+rVV10": 1.277, "r²SCAN": 1.066, "PBEsol": 1.034, "LDA": 1.176, "one-shot HSE06": 1.015}], "agreement": {"margin": 0.02, "all methods": {"on_each_member's_sign": {"agree": 3, "disagree": 0}, "on_each_pair's_order": {"agree": 3, "disagree": 0}}, "r²SCAN against r²SCAN+rVV10": {"on_each_member's_sign": {"agree": 3, "disagree": 0}, "on_each_pair's_order": {"agree": 3, "disagree": 0}, "mean_difference": -0.211, "mean_absolute_difference_as_percent_of_the_mean_size": 16.4, "mean_absolute_difference_in_changes_between_members_as_percent_of_their_mean_size": 9.8}, "PBEsol against r²SCAN+rVV10": {"on_each_member's_sign": {"agree": 3, "disagree": 0}, "on_each_pair's_order": {"agree": 3, "disagree": 0}, "mean_difference": -0.246, "mean_absolute_difference_as_percent_of_the_mean_size": 19.1, "mean_absolute_difference_in_changes_between_members_as_percent_of_their_mean_size": 20.1}, "LDA against r²SCAN+rVV10": {"on_each_member's_sign": {"agree": 3, "disagree": 0}, "on_each_pair's_order": {"agree": 3, "disagree": 0}, "mean_difference": -0.106, "mean_absolute_difference_as_percent_of_the_mean_size": 8.2, "mean_absolute_difference_in_changes_between_members_as_percent_of_their_mean_size": 23.4}, "one-shot HSE06 against r²SCAN+rVV10": {"on_each_member's_sign": {"agree": 3, "disagree": 0}, "on_each_pair's_order": {"agree": 3, "disagree": 0}, "mean_difference": -0.263, "mean_absolute_difference_as_percent_of_the_mean_size": 20.5, "mean_absolute_difference_in_changes_between_members_as_percent_of_their_mean_size": 27.2}}}, {"quantity": "the film's energy over the compound's usual crystal, against free HF and H2O at 0 K, in meV per cation", "methods_and_checks": ["Single points, in VASP unless another code is named, on r²SCAN+rVV10 structures that the learned potential PET-MAD searched, at 0 K with static nuclei. One-shot HSE06 is HSE06's energy and levels on r²SCAN+rVV10's orbitals, without self-consistency. It hasn't been checked against measurements. A search with twice the effort, from another seed, found a lower form, by over 0.02 J/m², in 3 of 34 films with an ending or moved ions that keep their phase. The largest gain was 0.09 J/m², or 8% of their mean surface energy. The records give the forms so found, but a film with no such start may have missed as much."], "members": [{"member": "HfO2", "r²SCAN+rVV10": 233.3, "r²SCAN": 220.4, "PBEsol": 212.3, "LDA": 219.4, "one-shot HSE06": 221.1}, {"member": "ZrO2", "r²SCAN+rVV10": 201.3, "r²SCAN": 188.5, "PBEsol": 187.1, "LDA": 194.6, "one-shot HSE06": 195.8}, {"member": "Hf0.5Zr0.5O2", "note": "The bare film that its change counts from is only metastable, 0.99 J/m² over one that has left the phase, in r²SCAN+rVV10.", "r²SCAN+rVV10": 215.0, "r²SCAN": 202.0, "PBEsol": 198.0, "LDA": 205.7, "one-shot HSE06": 206.3}], "agreement": {"margin": 3.0, "all methods": {"on_each_member's_sign": {"agree": 3, "disagree": 0}, "on_each_pair's_order": {"agree": 3, "disagree": 0}}, "r²SCAN against r²SCAN+rVV10": {"on_each_member's_sign": {"agree": 3, "disagree": 0}, "on_each_pair's_order": {"agree": 3, "disagree": 0}, "mean_difference": -12.9, "mean_absolute_difference_as_percent_of_the_mean_size": 6.0, "mean_absolute_difference_in_changes_between_members_as_percent_of_their_mean_size": 0.6}, "PBEsol against r²SCAN+rVV10": {"on_each_member's_sign": {"agree": 3, "disagree": 0}, "on_each_pair's_order": {"agree": 3, "disagree": 0}, "mean_difference": -17.4, "mean_absolute_difference_as_percent_of_the_mean_size": 8.0, "mean_absolute_difference_in_changes_between_members_as_percent_of_their_mean_size": 21.2}, "LDA against r²SCAN+rVV10": {"on_each_member's_sign": {"agree": 3, "disagree": 0}, "on_each_pair's_order": {"agree": 3, "disagree": 0}, "mean_difference": -9.97, "mean_absolute_difference_as_percent_of_the_mean_size": 4.6, "mean_absolute_difference_in_changes_between_members_as_percent_of_their_mean_size": 22.5}, "one-shot HSE06 against r²SCAN+rVV10": {"on_each_member's_sign": {"agree": 3, "disagree": 0}, "on_each_pair's_order": {"agree": 3, "disagree": 0}, "mean_difference": -8.8, "mean_absolute_difference_as_percent_of_the_mean_size": 4.1, "mean_absolute_difference_in_changes_between_members_as_percent_of_their_mean_size": 20.9}}}, {"quantity": "the film's gap, in eV", "methods_and_checks": ["Single points, in VASP unless another code is named, on r²SCAN+rVV10 structures that the learned potential PET-MAD searched, at 0 K with static nuclei. One-shot HSE06 is HSE06's energy and levels on r²SCAN+rVV10's orbitals, without self-consistency. The crystals' ionisation energies in HSE06, one-shot or self-consistent, against 9 from photoemission on oxides and GaN: 7% off on average (our mark is 10%), and 3 are too large in size; the changes between them are 71% off (mark 50%), and 24 of 27 go the right way. This missed our marks. A search with twice the effort, from another seed, found a lower form, by over 0.02 J/m², in 3 of 34 films with an ending or moved ions that keep their phase. The largest gain was 0.09 J/m², or 8% of their mean surface energy. The records give the forms so found, but a film with no such start may have missed as much. One-shot gaps are wider than self-consistent ones by 10% in TiO2, 32% in CeO2, and within 5% of them in our other compounds that had both."], "members": [{"member": "HfO2", "r²SCAN+rVV10": 4.15, "one-shot HSE06": 5.28}, {"member": "ZrO2", "r²SCAN+rVV10": 3.96, "one-shot HSE06": 5.2}, {"member": "Hf0.5Zr0.5O2", "note": "The bare film that its change counts from is only metastable, 0.99 J/m² over one that has left the phase, in r²SCAN+rVV10.", "r²SCAN+rVV10": 4.17, "one-shot HSE06": 5.34}], "agreement": {"margin": 0.05, "one-shot HSE06 against r²SCAN+rVV10": {"on_each_member's_sign": {"agree": 3, "disagree": 0}, "on_each_pair's_order": {"agree": 2, "disagree": 0, "too_close_to_tell": 1}, "mean_difference": 1.18, "mean_absolute_difference_as_percent_of_the_mean_size": 28.8, "mean_absolute_difference_in_changes_between_members_as_percent_of_their_mean_size": 52.4}}}, {"quantity": "the crystal's ionisation energy through the film's faces, as their mean, in eV", "methods_and_checks": ["Single points, in VASP unless another code is named, on r²SCAN+rVV10 structures that the learned potential PET-MAD searched, at 0 K with static nuclei. One-shot HSE06 is HSE06's energy and levels on r²SCAN+rVV10's orbitals, without self-consistency. The crystals' ionisation energies in HSE06, one-shot or self-consistent, against 9 from photoemission on oxides and GaN: 7% off on average (our mark is 10%), and 3 are too large in size; the changes between them are 71% off (mark 50%), and 24 of 27 go the right way. This missed our marks. A search with twice the effort, from another seed, found a lower form, by over 0.02 J/m², in 3 of 34 films with an ending or moved ions that keep their phase. The largest gain was 0.09 J/m², or 8% of their mean surface energy. The records give the forms so found, but a film with no such start may have missed as much. One-shot gaps are wider than self-consistent ones by 10% in TiO2, 32% in CeO2, and within 5% of them in our other compounds that had both."], "members": [{"member": "HfO2", "r²SCAN+rVV10": 7.19, "one-shot HSE06": 7.95}, {"member": "ZrO2", "r²SCAN+rVV10": 7.05, "one-shot HSE06": 7.8}, {"member": "Hf0.5Zr0.5O2", "note": "The bare film that its change counts from is only metastable, 0.99 J/m² over one that has left the phase, in r²SCAN+rVV10.", "r²SCAN+rVV10": 7.15, "one-shot HSE06": 7.9}], "agreement": {"margin": 0.05, "one-shot HSE06 against r²SCAN+rVV10": {"on_each_member's_sign": {"agree": 3, "disagree": 0}, "on_each_pair's_order": {"agree": 2, "disagree": 0, "too_close_to_tell": 1}, "mean_difference": 0.753, "mean_absolute_difference_as_percent_of_the_mean_size": 10.6, "mean_absolute_difference_in_changes_between_members_as_percent_of_their_mean_size": 7.1}}}, {"quantity": "the mean surface stress, in N/m", "methods_and_checks": ["Single points, in VASP unless another code is named, on r²SCAN+rVV10 structures that the learned potential PET-MAD searched, at 0 K with static nuclei. One-shot HSE06 is HSE06's energy and levels on r²SCAN+rVV10's orbitals, without self-consistency. It hasn't been checked against measurements. A search with twice the effort, from another seed, found a lower form, by over 0.02 J/m², in 3 of 34 films with an ending or moved ions that keep their phase. The largest gain was 0.09 J/m², or 8% of their mean surface energy. The records give the forms so found, but a film with no such start may have missed as much."], "members": [{"member": "HfO2", "r²SCAN+rVV10": 0.93}, {"member": "ZrO2", "r²SCAN+rVV10": 1.1}, {"member": "Hf0.5Zr0.5O2", "note": "The bare film that its change counts from is only metastable, 0.99 J/m² over one that has left the phase, in r²SCAN+rVV10.", "r²SCAN+rVV10": 0.98}]}, {"quantity": "the vacuum's level beside the polarisation's negative face, over that beside its positive one, in eV", "methods_and_checks": ["Single points, in VASP unless another code is named, on r²SCAN+rVV10 structures that the learned potential PET-MAD searched, at 0 K with static nuclei. One-shot HSE06 is HSE06's energy and levels on r²SCAN+rVV10's orbitals, without self-consistency. It hasn't been checked against measurements. A search with twice the effort, from another seed, found a lower form, by over 0.02 J/m², in 3 of 34 films with an ending or moved ions that keep their phase. The largest gain was 0.09 J/m², or 8% of their mean surface energy. The records give the forms so found, but a film with no such start may have missed as much."], "members": [{"member": "HfO2", "r²SCAN+rVV10": 0.41, "r²SCAN": 0.4, "PBEsol": 0.42, "LDA": 0.46}, {"member": "ZrO2", "r²SCAN+rVV10": 0.66, "r²SCAN": 0.66, "PBEsol": 0.66, "LDA": 0.68}, {"member": "Hf0.5Zr0.5O2", "note": "The bare film that its change counts from is only metastable, 0.99 J/m² over one that has left the phase, in r²SCAN+rVV10.", "r²SCAN+rVV10": 0.49, "r²SCAN": 0.48, "PBEsol": 0.49, "LDA": 0.53}], "agreement": {"margin": 0.05, "all methods": {"on_each_member's_sign": {"agree": 3, "disagree": 0}, "on_each_pair's_order": {"agree": 3, "disagree": 0}}, "r²SCAN against r²SCAN+rVV10": {"on_each_member's_sign": {"agree": 3, "disagree": 0}, "on_each_pair's_order": {"agree": 3, "disagree": 0}, "mean_difference": -0.00667, "mean_absolute_difference_as_percent_of_the_mean_size": 1.3, "mean_absolute_difference_in_changes_between_members_as_percent_of_their_mean_size": 4.0}, "PBEsol against r²SCAN+rVV10": {"on_each_member's_sign": {"agree": 3, "disagree": 0}, "on_each_pair's_order": {"agree": 3, "disagree": 0}, "mean_difference": 0.00333, "mean_absolute_difference_as_percent_of_the_mean_size": 0.6, "mean_absolute_difference_in_changes_between_members_as_percent_of_their_mean_size": 4.0}, "LDA against r²SCAN+rVV10": {"on_each_member's_sign": {"agree": 3, "disagree": 0}, "on_each_pair's_order": {"agree": 3, "disagree": 0}, "mean_difference": 0.0367, "mean_absolute_difference_as_percent_of_the_mean_size": 7.1, "mean_absolute_difference_in_changes_between_members_as_percent_of_their_mean_size": 12.0}}}, {"quantity": "the polar shift in the film's middle, as a percentage of the crystal's", "methods_and_checks": ["Single points, in VASP unless another code is named, on r²SCAN+rVV10 structures that the learned potential PET-MAD searched, at 0 K with static nuclei. One-shot HSE06 is HSE06's energy and levels on r²SCAN+rVV10's orbitals, without self-consistency. It hasn't been checked against measurements. A search with twice the effort, from another seed, found a lower form, by over 0.02 J/m², in 3 of 34 films with an ending or moved ions that keep their phase. The largest gain was 0.09 J/m², or 8% of their mean surface energy. The records give the forms so found, but a film with no such start may have missed as much."], "members": [{"member": "HfO2", "r²SCAN+rVV10": 109.0}, {"member": "ZrO2", "r²SCAN+rVV10": 108.0}, {"member": "Hf0.5Zr0.5O2", "note": "The bare film that its change counts from is only metastable, 0.99 J/m² over one that has left the phase, in r²SCAN+rVV10.", "r²SCAN+rVV10": 108.0}]}]}